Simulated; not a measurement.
{"material": "amorphous SiO₂/largely crystalline HfO₂ with an oxide layer of 50% Ge and 50% Li, at 3.6×10¹⁴ cations/cm²", "family": "thinner and thicker dipole layers between amorphous silica and largely crystalline hafnia", "design": {"dopant": "Li", "codopant": "Ge", "share": 50, "cations": 4}, "added_cations_1e14_per_cm2": {"Ge": 1.81, "Li": 1.81}, "method": "Learned potentials made this structure. NEP89 quenched the two films, and PET-MAD relaxed them, and then, with every mass set to 25 u, melted the middle of the stack at 5000 K, held it at 3200 K for 4.5 ps, cooled it to 1400 K in 9 ps and then to 100 K, and relaxed it. r²SCAN at 500 eV (PAW, Γ point, dipole correction) then relaxed it for up to 12 steps, towards 0.12 eV/Å. Atoms tagged 0 stayed where the potentials put them, and those tagged 2 moved as one body. The undoped stacks' and crystalline oxides' values were calculated beforehand in the DFT code, with the same PAW files. A threshold shift is the vacuum step of a blank, which is the same stack with a layer of HfO₂, less this stack's. The blank's layer has as many cations as this one. What HSE06 adds to the blank is taken from a blank with eight. No cell was tested for whether bonds still join the silica to the hafnia.", "check_against_measurements": "At this dose the method failed its check. With La, Al and Y, mean shifts from the blank were 0.165 V off, where predicting no shift gives 0.166, though the three came out in the measured order. From the stack with no layer, which wasn't the check's zero, they were 0.05 V off. The measured values were interpolated or scaled from other doses, and the other elements and quantities are unchecked at this one. No measured shift was compared for Ge. No measured shift was compared for Li.", "limits": "There is no silicon channel, gate metal or fixed charge, and the layer was put at the interface by hand. The potentials have no explicit long-range electrostatics. PET-MAD's energies favour large dipoles more than r²SCAN's do, so it probably exaggerates differences between layers. The slab's free faces can set its gap. The melt's height is fixed by an assumed volume for each oxide, which the added thickness mostly repeats.", "note": "This is one small glass. Its step scatters from glass to glass by 0.6 to 1.2 V, depending on the layer, so only the mean of many is a prediction. A state's shares are as the DFT code divides it among the atoms, and another division would give other shares.", "zero_of_the_shifts": "The blank only adds HfO₂ to HfO₂, which should shift nothing, yet its vacuum step lies 0.21 ± 0.05 V from that of the stack with no layer, for an unknown cause. So the zero of these shifts is unsure by about that much, and those from the blank were mostly more negative than the measured ones.", "threshold_shift_of_all_cells_V": {"mean": -0.476, "standard_error": 0.076, "cells": 126, "mean_from_the_stack_with_no_layer": -0.257}, "r2SCAN": {"vacuum_step_hafnia_less_silica_eV": -0.516, "slab_gap_eV": 4.057, "highest_filled_state_shares": {"O": 0.95, "Si": 0.0, "Hf": 0.05, "Li": 0.0, "Ge": 0.0}, "lowest_empty_state_shares": {"O": 0.59, "Si": 0.13, "Hf": 0.2, "Li": 0.02, "Ge": 0.06}, "threshold_shift_V": -1.016, "largest_force_left_eV_per_angstrom": 0.054, "dopants": {"Ge": {"effective_coordination_number": 4.31, "oxygen_bond_angstrom": 1.779, "share_of_its_oxygens_on_Si": 0.33, "share_of_its_oxygens_on_Hf": 0.67}, "Li": {"effective_coordination_number": 2.7, "oxygen_bond_angstrom": 1.978, "share_of_its_oxygens_on_Si": 0.5, "share_of_its_oxygens_on_Hf": 0.83}}, "Si_O_Si_bridges": 44, "oxygens_on_one_Si": 8, "O_O_bonds": 0}, "structure_from_the_learned_potentials": {"cell_angstrom": [10.5, 10.5, 28.0], "elements": "O O O O O O Si O Si Si Si O O O O O Si Si Si O O O O O O Si Si Si O O O Si O O O O Si O O O O Si O O O O Si Si O O Si Si O O Si O O O O O Si Si Si Si O O O Si O O O Si O O Hf O O Hf Hf Hf O O O Hf O O O O Hf O O O Hf O O Hf O O O O Hf O Hf O O Hf O O O O O O Hf Hf Hf O Hf Hf O O O Hf Hf O Hf O O O Hf O Hf O O O O O O O O Hf Hf O O Hf Li O Ge O O Ge Li O O", "tags": "010001100100101110101101100111011110100001101111011100001100000110101010222211121121122122122121222111221222211122111111122211121211212121222211111111111", "positions_angstrom": [[2.609, 7.785, 8.529], [7.671, 2.444, 11.439], [5.663, 5.964, 8.746], [4.306, 8.141, 6.581], [8.296, 1.01, 6.418], [7.998, 8.166, 12.105], [7.722, 1.878, 12.946], [8.242, 5.737, 7.741], [5.286, 4.387, 8.68], [0.061, 5.41, 13.387], [10.488, 8.053, 6.695], [6.395, 3.799, 7.671], [2.866, 10.066, 11.622], [2.153, 3.563, 5.961], [6.023, 3.821, 10.052], [1.265, 9.961, 9.484], [1.998, 3.767, 11.817], [8.825, 5.439, 6.255], [1.313, 8.334, 9.326], [3.838, 4.085, 8.018], [4.669, 1.078, 10.438], [1.284, 6.428, 13.818], [0.274, 1.742, 6.251], [9.016, 3.922, 9.864], [4.198, 1.787, 15.443], [6.728, 1.001, 6.748], [0.624, 3.317, 6.495], [5.348, 1.35, 14.387], [7.981, 6.923, 9.932], [9.492, 10.069, 10.842], [6.477, 1.127, 8.376], [5.718, 0.243, 9.521], [0.81, 4.019, 12.927], [6.83, 9.988, 10.454], [3.165, 4.851, 12.202], [6.797, 8.0, 7.765], [0.092, 3.436, 9.6], [1.538, 8.068, 6.177], [9.853, 0.628, 8.445], [2.889, 5.972, 6.506], [6.051, 10.086, 6.324], [2.197, 8.683, 12.158], [0.278, 1.932, 10.282], [4.785, 4.361, 5.601], [4.593, 0.792, 13.061], [1.266, 4.207, 10.434], [3.684, 0.956, 11.74], [10.493, 0.391, 9.856], [9.567, 6.902, 5.957], [7.49, 5.192, 11.701], [8.041, 9.715, 11.489], [8.303, 6.626, 11.503], [9.976, 4.324, 5.925], [4.895, 9.647, 8.646], [7.15, 6.618, 8.558], [6.222, 2.207, 5.764], [0.171, 9.775, 16.197], [1.458, 7.897, 10.896], [7.487, 4.775, 5.492], [0.604, 3.731, 8.049], [3.409, 4.463, 6.484], [5.507, 8.925, 7.327], [6.265, 3.812, 6.05], [7.549, 3.873, 10.694], [3.395, 7.672, 12.741], [0.049, 7.833, 8.347], [8.831, 2.57, 13.858], [2.859, 7.511, 6.946], [9.718, 6.186, 12.205], [9.984, 9.557, 6.346], [7.867, 0.235, 12.771], [9.77, 0.587, 6.838], [8.779, 3.525, 20.494], [1.786, 8.776, 20.501], [7.03, 10.19, 20.979], [3.53, 1.13, 22.508], [2.948, 9.481, 15.819], [3.451, 0.482, 17.028], [1.83, 3.16, 18.434], [5.281, 2.277, 22.082], [1.561, 6.89, 16.565], [6.729, 2.687, 16.44], [3.535, 8.821, 22.459], [7.159, 0.61, 16.978], [5.327, 10.27, 17.083], [1.782, 6.054, 20.691], [7.032, 6.381, 22.503], [7.055, 4.639, 18.746], [7.031, 4.94, 20.978], [1.782, 3.526, 20.497], [7.123, 5.582, 15.449], [5.284, 3.523, 20.495], [3.531, 10.189, 20.983], [8.028, 9.324, 16.558], [8.781, 8.774, 20.497], [6.547, 5.987, 17.275], [0.033, 6.38, 22.506], [5.28, 0.802, 20.694], [7.032, 1.131, 22.504], [9.079, 1.348, 17.055], [10.499, 5.457, 16.83], [3.66, 5.531, 14.912], [8.78, 2.278, 22.079], [3.533, 3.572, 22.453], [3.234, 4.85, 18.827], [1.784, 7.525, 22.084], [1.782, 0.804, 20.693], [0.031, 1.132, 22.506], [3.533, 6.379, 22.504], [3.571, 9.899, 18.801], [9.064, 3.976, 16.8], [3.734, 2.234, 18.259], [0.031, 10.191, 20.982], [3.532, 4.94, 20.978], [8.675, 8.545, 18.281], [1.204, 9.047, 13.369], [5.517, 3.181, 18.367], [3.293, 5.781, 17.003], [5.032, 4.622, 17.012], [0.129, 4.625, 18.73], [6.351, 2.524, 13.704], [5.282, 7.526, 22.079], [1.782, 2.277, 22.081], [0.031, 8.822, 22.457], [5.318, 8.823, 18.453], [4.753, 7.193, 17.322], [7.067, 1.959, 18.744], [8.781, 0.801, 20.691], [1.363, 8.581, 15.313], [5.28, 8.774, 20.495], [7.876, 3.778, 15.201], [7.088, 9.938, 18.857], [5.282, 6.052, 20.689], [1.849, 4.228, 16.674], [7.029, 8.823, 22.454], [6.946, 7.46, 18.578], [7.032, 3.574, 22.456], [0.11, 2.034, 18.854], [0.028, 3.573, 22.453], [0.031, 4.941, 20.979], [8.782, 7.526, 22.082], [8.782, 6.053, 20.692], [10.272, 9.859, 18.775], [8.856, 2.958, 18.509], [7.654, 9.469, 14.656], [1.606, 1.392, 17.08], [3.002, 6.104, 13.423], [6.485, 0.375, 14.985], [9.768, 5.169, 14.767], [0.097, 0.544, 17.5], [3.362, 3.498, 15.317], [2.712, 2.291, 11.84], [9.256, 6.844, 17.4]]}, "structure_after_r2SCAN": {"cell_angstrom": [10.5, 10.5, 28.0], "elements": "O O O O O O Si O Si Si Si O O O O O Si Si Si O O O O O O Si Si Si O O O Si O O O O Si O O O O Si O O O O Si Si O O Si Si O O Si O O O O O Si Si Si Si O O O Si O O O Si O O Hf O O Hf Hf Hf O O O Hf O O O O Hf O O O Hf O O Hf O O O O Hf O Hf O O Hf O O O O O O Hf Hf Hf O Hf Hf O O O Hf Hf O Hf O O O Hf O Hf O O O O O O O O Hf Hf O O Hf Li O Ge O O Ge Li O O", "tags": "010001100100101110101101100111011110100001101111011100001100000110101010222211121121122122122121222111221222211122111111122211121211212121222211111111111", "positions_angstrom": [[2.609, 7.785, 8.529], [7.643, 2.412, 11.402], [5.663, 5.964, 8.746], [4.306, 8.141, 6.581], [8.296, 1.01, 6.418], [7.995, 8.147, 12.084], [7.653, 1.856, 12.916], [8.242, 5.737, 7.741], [5.286, 4.387, 8.68], [0.013, 5.384, 13.34], [10.488, 8.053, 6.695], [6.395, 3.799, 7.671], [2.812, 10.054, 11.566], [2.153, 3.563, 5.961], [5.993, 3.805, 10.048], [1.252, 9.959, 9.465], [1.962, 3.755, 11.797], [8.825, 5.439, 6.255], [1.307, 8.333, 9.319], [3.838, 4.085, 8.018], [4.648, 1.07, 10.41], [1.215, 6.426, 13.746], [0.274, 1.742, 6.251], [8.983, 3.906, 9.837], [4.078, 1.787, 15.351], [6.728, 1.001, 6.748], [0.624, 3.317, 6.495], [5.248, 1.356, 14.321], [7.975, 6.923, 9.92], [9.477, 10.056, 10.831], [6.477, 1.127, 8.376], [5.716, 0.241, 9.519], [0.778, 3.99, 12.913], [6.82, 9.972, 10.441], [3.121, 4.851, 12.158], [6.797, 8.0, 7.765], [0.064, 3.431, 9.594], [1.538, 8.068, 6.177], [9.853, 0.628, 8.445], [2.889, 5.972, 6.506], [6.051, 10.086, 6.324], [2.139, 8.685, 12.129], [0.251, 1.93, 10.281], [4.785, 4.361, 5.601], [4.525, 0.744, 13.009], [1.225, 4.213, 10.422], [3.633, 0.938, 11.69], [10.483, 0.385, 9.859], [9.567, 6.902, 5.957], [7.455, 5.18, 11.675], [8.028, 9.697, 11.478], [8.286, 6.607, 11.482], [9.976, 4.324, 5.925], [4.895, 9.647, 8.646], [7.15, 6.618, 8.558], [6.222, 2.207, 5.764], [0.004, 9.797, 16.061], [1.42, 7.875, 10.873], [7.487, 4.775, 5.492], [0.604, 3.731, 8.049], [3.409, 4.463, 6.484], [5.507, 8.925, 7.327], [6.265, 3.812, 6.05], [7.524, 3.85, 10.681], [3.332, 7.683, 12.72], [0.049, 7.833, 8.347], [8.737, 2.562, 13.836], [2.859, 7.511, 6.946], [9.707, 6.141, 12.123], [9.984, 9.557, 6.346], [7.827, 0.214, 12.756], [9.77, 0.587, 6.838], [8.58, 3.505, 20.395], [1.588, 8.756, 20.402], [6.831, 10.17, 20.881], [3.331, 1.11, 22.41], [2.784, 9.47, 15.731], [3.294, 0.475, 16.932], [1.643, 3.134, 18.341], [5.082, 2.257, 21.983], [1.394, 6.896, 16.495], [6.562, 2.7, 16.365], [3.336, 8.801, 22.361], [6.99, 0.602, 16.92], [5.156, 10.229, 16.957], [1.584, 6.034, 20.593], [6.834, 6.36, 22.405], [6.861, 4.634, 18.65], [6.832, 4.919, 20.879], [1.583, 3.506, 20.398], [6.954, 5.576, 15.357], [5.086, 3.503, 20.396], [3.332, 10.169, 20.884], [7.894, 9.336, 16.492], [8.582, 8.754, 20.399], [6.34, 5.975, 17.174], [-0.166, 6.36, 22.407], [5.081, 0.782, 20.595], [6.833, 1.111, 22.405], [8.9, 1.367, 16.939], [10.338, 5.456, 16.754], [3.545, 5.518, 14.869], [8.582, 2.257, 21.98], [3.334, 3.552, 22.355], [3.047, 4.84, 18.744], [1.585, 7.505, 21.985], [1.583, 0.784, 20.594], [-0.168, 1.112, 22.408], [3.334, 6.358, 22.406], [3.393, 9.89, 18.69], [8.887, 4.0, 16.72], [3.557, 2.228, 18.152], [-0.167, 10.171, 20.883], [3.333, 4.919, 20.879], [8.493, 8.524, 18.208], [1.102, 9.059, 13.291], [5.337, 3.175, 18.281], [3.106, 5.78, 16.939], [4.838, 4.607, 16.925], [-0.06, 4.613, 18.641], [6.25, 2.514, 13.608], [5.084, 7.506, 21.981], [1.583, 2.257, 21.983], [-0.168, 8.802, 22.358], [5.13, 8.809, 18.354], [4.559, 7.184, 17.234], [6.879, 1.944, 18.658], [8.583, 0.781, 20.593], [1.205, 8.577, 15.239], [5.081, 8.754, 20.396], [7.718, 3.782, 15.133], [6.89, 9.92, 18.764], [5.084, 6.031, 20.59], [1.675, 4.219, 16.59], [6.83, 8.803, 22.355], [6.758, 7.445, 18.464], [6.833, 3.554, 22.357], [-0.082, 2.024, 18.747], [-0.17, 3.553, 22.354], [-0.168, 4.921, 20.88], [8.583, 7.506, 21.984], [8.584, 6.033, 20.593], [10.08, 9.857, 18.664], [8.67, 2.958, 18.412], [7.639, 9.545, 14.6], [1.44, 1.367, 17.003], [2.938, 6.105, 13.374], [6.391, 0.392, 14.914], [9.658, 5.186, 14.684], [-0.092, 0.539, 17.385], [3.223, 3.498, 15.277], [2.678, 2.281, 11.782], [9.112, 6.857, 17.313]]}, "run_times": ["melt and quench of 2 cells with the learned potential PET-MAD, 64 runs (153 atoms): 1,897 to 5,195 s each on 4 vCPUs (AMD EPYC, Intel Xeon).", "r²SCAN relaxation, 127 runs (153 atoms): 91 to 842 s each on 16 vCPUs (AMD EPYC, Intel Xeon).", "HSE06 single point, 4 runs (153 atoms): 380 to 517 s each on 16 vCPUs (AMD EPYC)."]}